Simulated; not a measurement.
{"formula": "K2NaBP2", "space_group": "C2/m", "property": "lattice thermal conductivity", "of": {"temperature_K": 300}, "method": {"name": "the phonons' Boltzmann equation with three-phonon, four-phonon and isotope scattering, and wave-like tunnelling between branches, on forces from r²SCAN+rVV10", "program": "The DFT code, and phono3py 4.13, with our own scripts for the force constants, the four-phonon rates and the isotopes' scattering", "known_error": "In our test of r²SCAN near 300 K on 44 crystals that are bonded in three dimensions, it lay typically 13% above single crystals' measured values and 50% above polycrystals', and one in ten was off by a factor of 2. Our first tests had four-phonon rates from the quartic constants alone. With this record's method, on r²SCAN's or r²SCAN+rVV10's forces from the DFT code, 68 crystals' conductivities near 300 K lay a median of 12% above their measured values, and missed them by a factor of 1.3 on average. Most of those have no molecular ion."}, "notes": ["The conductivity is a mean over directions, for the perfect lattice as it is at 0 K, whether or not that survives to this temperature.", "The force constants were fitted to the forces in 118 randomly displaced supercells, with Born charges found by perturbation theory with r²SCAN.", "The strongest bonds set the cubic forces' share, which says little of a loosely held atom.", "The carriers' medians are weighted by the heat that each mode carries, and that of the free path needn't be the product of the other two. These medians follow whichever modes still carry the heat, so more scattering can raise them.", "Branches are counted from the lowest at each wavevector.", "The phonons' mesh has 750 wavevectors, and a listed mode's share of the heat is that of all its equivalent wavevectors together. The modes nearest Γ also stand for the longer waves that the mesh misses, so their shares, and those of the lowest frequencies, depend on the mesh.", "Tunnelling between branches is in the conductivity, and is left out of the shares of the heat and of the medians.", "An element's sites are numbered in the order in which the structure lists them.", "Wavevectors q are in the reciprocal axes of the conventional cell.", "The remaining notes are on the crystal's structure and ground state.", "The gap in r²SCAN+rVV10 is typically 20 to 30% too narrow, by our tests."], "values": {"conductivity_W_per_m_K": 1.1, "conductivity_by_axis_W_per_m_K": {"a": 0.87, "b": 1.4, "c": 1.2}, "principal_conductivities_W_per_m_K": [0.83, 1.2, 1.4], "isotopically_pure_conductivity_W_per_m_K": 1.1, "conductivity_in_100_nm_grains_W_per_m_K": 0.97, "conductivity_by_axis_within_one_100_nm_grain_W_per_m_K": {"a": 0.75, "b": 1.2, "c": 0.99}, "frequency_below_which_heat_is_carried_in_100_nm_grains_cm-1": {"50%": 55, "90%": 128}, "percent_of_heat_by_the_lowest_three_branches_in_100_nm_grains": 54, "lattice_thermal_diffusivity_mm2_per_s": 0.83, "isochoric_heat_capacity_MJ_per_m3_K": 1.37, "heat_carriers": {"median_free_path_nm": 7.8, "median_speed_km_per_s": 2.1, "median_lifetime_ps": 3.6, "percent_of_heat_capacity_that_carries_half_the_heat": 1.4}, "frequency_below_which_heat_is_carried_cm-1": {"50%": 45, "90%": 122}, "percent_of_heat_by_frequency_cm-1": {"0 to 20": 11, "20 to 40": 33, "40 to 60": 17, "60 to 80": 13, "80 to 100": 9, "100 to 120": 7, "120 to 140": 5, "140 to 160": 2, "over 160": 3}, "percent_of_heat_by_branch": {"1": 16, "2": 22, "3": 23, "4": 5, "5": 5, "6": 3, "7 to 36": 25}, "modes_that_carry_the_most_heat": [{"branch": 3, "at": "q = (0, 1/15, 0)", "equivalent_wavevectors": 2, "frequency_cm-1": 22, "speed_km_per_s": 4.9, "lifetime_ps": 30, "percent_of_heat": 3.8}, {"branch": 3, "at": "q = (1/5, 0, −1/5)", "equivalent_wavevectors": 2, "frequency_cm-1": 30, "speed_km_per_s": 4.8, "lifetime_ps": 19, "percent_of_heat": 3.4}, {"branch": 3, "at": "q = (0, 0, 1/5)", "equivalent_wavevectors": 2, "frequency_cm-1": 30, "speed_km_per_s": 4.7, "lifetime_ps": 13, "percent_of_heat": 2.2}, {"branch": 2, "at": "q = (0, 1/15, 1/5)", "equivalent_wavevectors": 4, "frequency_cm-1": 23, "speed_km_per_s": 2.9, "lifetime_ps": 21, "percent_of_heat": 2.1}, {"branch": 2, "at": "q = (1/5, 1/15, −1/5)", "equivalent_wavevectors": 4, "frequency_cm-1": 22, "speed_km_per_s": 3.0, "lifetime_ps": 20, "percent_of_heat": 2.1}, {"branch": 3, "at": "q = (0, 1/15, 1/5)", "equivalent_wavevectors": 4, "frequency_cm-1": 36, "speed_km_per_s": 4.4, "lifetime_ps": 6.9, "percent_of_heat": 1.6}, {"branch": 3, "at": "q = (1/5, 1/15, 0)", "equivalent_wavevectors": 4, "frequency_cm-1": 33, "speed_km_per_s": 4.2, "lifetime_ps": 7.5, "percent_of_heat": 1.5}, {"branch": 2, "at": "q = (0, 0, 1/5)", "equivalent_wavevectors": 2, "frequency_cm-1": 18, "speed_km_per_s": 3.0, "lifetime_ps": 23, "percent_of_heat": 1.5}], "heat_capacity_weighted_anharmonic_linewidth_percent_of_frequency": 3.2, "cubic_forces_at_classical_thermal_displacements_percent_of_harmonic": 22, "four_phonon_percent_of_heat_carrying_phonons_scattering": 11, "tunnelling_percent_of_conductivity": 18}, "structure": {"cell": {"a": 12.406, "b": 4.959, "c": 12.019, "beta": 120.44}, "sites": [["K", "4i", 0.3234, 0, 0.4086], ["K", "4i", 0.4844, 0, 0.8227], ["Na", "4i", 0.2022, 0, 0.8669], ["B", "2a", 0, 0, 0], ["B", "2c", 0, 0, 0.5], ["P", "4i", 0.0323, 0, 0.3722], ["P", "4i", 0.1654, 0, 0.0896]], "relaxed_in": "r²SCAN+rVV10", "starting_structure": "a measured one from the Crystallography Open Database"}, "ground_state": {"method": "r²SCAN+rVV10", "program": "dft", "energy_above_hull_meV_per_atom": 0, "magnetic_order": "none"}, "notes_on_the_results": {"notes": ["The isotopes' scattering is by Tamura's formula, with each atom's density of modes from our own sum over 27,777 wavevectors, in place of phono3py's widths.", "The four-phonon rates are our own sum of the golden rule. Beside the quartic constants, their amplitude has the cubic ones in second order, which cancel much of the quartic term where stiff bonds swing.", "Resonances, which the three-phonon rates already count, are subtracted from the four-phonon ones, and a rate that then falls below zero is set to zero.", "The direction of the lowest principal value lies 11° from the normal to b and c.", "The conductivity would be 11% higher without four-phonon scattering, and unchanged in the relaxation-time approximation.", "Our own correction for the longest sound waves, which phono3py's mesh samples poorly, gives 10% of the conductivity.", "The grains' walls are taken to scatter every phonon. The conductivity in grains includes 0.20 W/(m K) of tunnelling, which was calculated again with the walls' scattering added to the modes' widths. The values by axis within one grain include tunnelling.", "Tunnelling isn't calculated again for the mean values without four-phonon scattering and with one isotope of each element, but is held at 0.20 W/(m K).", "By the fitted force constants, the lowest optical mode at Γ is 63 cm⁻¹, with 87% of its kinetic energy on K (83% on K2) and 10% on Na; and the lowest mode of the waves that double the cell, at q = (0, 0, 1/2), is 39 cm⁻¹, moving the atoms mostly along b, with 54% of its kinetic energy on K (40% on K1 and 15% on K2) and 35% on P (27% on P1). Under 40 cm⁻¹ the fit can be off by tens of cm⁻¹, and can hide a weak instability. A mode can be low because its atoms are heavy, so these shares needn't show which atom is held most loosely.", "A separate calculation of its harmonic spectrum, by frozen waves, found no imaginary mode at its own wavevectors."]}, "run_times": {"this_property": ["Drawing of randomly displaced supercells: 1 s on 4 vCPUs (AMD EPYC).", "r²SCAN+rVV10 single point, 122 runs: from 7 s (36 atoms, 2×2×2 k-mesh) to 26 s (60 atoms, 8 k-points) on 16 vCPUs (AMD EPYC), summing to 28 min.", "r²SCAN DFPT permittivity and Born charges with their ground state (12 atoms, 72 k-points, further k-points of its own for the field's response): 28 s on 16 vCPUs (AMD EPYC).", "phono3py and our own script, phonon Boltzmann transport with three-phonon scattering and randomly sampled four-phonon processes, after a fit of force constants to given forces (12 atoms, 750 three-phonon q-points): 12 min on 16 vCPUs (AMD EPYC).", "Together these used 11 vCPU-hours."]}}